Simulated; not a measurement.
{"formula": "YRh2Ir3", "space_group": "P6/mmm", "property": "Mössbauer parameters", "of": {"nucleus": "193Ir"}, "method": {"name": "r²SCAN", "program": "dft", "known_error": "These runs use's own PAW data, which differ from the ground state's."}, "notes": ["Spin–orbit coupling is left out, which can move the gradients at and beside Ir. In our tests it moved some heavy elements' by next to nothing, and Bi's in Bi₂Se₃ by over half."], "values": {"sites": {"Ir": {"isomer_shift_mm_per_s": 1.22, "quadrupole_splitting_mm_per_s": -1.61, "Vzz_1e21_V_per_m2": -10.0, "asymmetry": 0.49, "Vzz_axis": "at right angles to c"}}}, "structure": {"cell": {"a": 5.219, "c": 4.307}, "sites": [["Y", "1a", 0, 0, 0], ["Rh", "2c", "1/3", "2/3", 0], ["Ir", "3g", 0.5, 0, 0.5]], "relaxed_in": "r²SCAN", "starting_structure": "a calculated one from the Alexandria database"}, "ground_state": {"method": "r²SCAN", "program": "dft", "energy_above_hull_meV_per_atom": 87, "magnetic_order": "none"}, "notes_on_the_results": {"notes": ["The parameters are for atoms at rest. Velocities are for the γ ray of 73 keV. The splitting has the sign of eQVzz, for the ground level's tabulated quadrupole moment Q of +751 mb (Stone, IAEA, INDC(NDS)-0833, 2021).", "By Löwdin's projections in the DFT code, Ir's d orbitals hold 7.89 electrons, and dxy + dx²−y² − (dxz + dyz)/2 − dz² is +0.24, with z along the axis of Vzz. These counts move charge from anions to cations, so they compare only between sites with like neighbours, and to about 0.03 electron. A positive imbalance makes Vzz more positive, but uneven p orbitals, which aren't counted, often outweigh it.", "The isomer shift is against Ir metal, from the density at the nucleus by a straight line that is fitted to the measured shifts of 7 sites. So few sites make the known error itself unsure, and five of them are complex ions, which we calculated in salts of our own choice."]}, "run_times": {"this_property": ["r²SCAN single point with electric field gradients (6 atoms, 4,864 k-points): 84 s on 4 vCPUs (Intel Xeon).", "r²SCAN single point with electric field gradients on a coarser k-mesh as a check (6 atoms, 2,160 k-points): 27 s on 4 vCPUs (Intel Xeon).", "r²SCAN single point (6 atoms, 1,200 k-points): 19 s on 4 vCPUs (Intel Xeon).", "Together these used 8.7 vCPU-minutes."]}}